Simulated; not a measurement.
{"material": "amorphous Sr₀.₆Ti₀.₄O₁.₀₂N₀.₂₅ on 4H-SiC", "family": "amorphous insulators on GaN and silicon carbide", "design": {"channel": "4H-SiC", "host": "Sr", "guest": "Ti", "share": 0.4, "nitrogen": 0.2}, "what": "one cell of amorphous Sr₀.₆Ti₀.₄O₁.₀₂N₀.₂₅", "formula": "Sr27Ti18N12O45", "method": "Quenched from the melt with the learned potential PET-MAD, which also gave the vibrations, and relaxed with its cell in r²SCAN (our DFT code). The gap with vibrations is from one snapshot, so its difference from the gap at rest is noisy. A gap is at Γ. It passes over one filled level for every 20 anions, and up to as many empty ones that are spread over fewer than ten atoms. The optical permittivity is from r²SCAN in VASP.", "check_against_measurements": {"summary": "Barriers for holes were compared with 18 photoemission values from three groups, mostly of simple oxides on GaN. A change of insulator within one group's values was 0.63 eV off, against 1.03 eV for predicting no change, but among the metal oxides alone it was hardly better than predicting no change. Barriers for electrons failed the same check (1.6 eV off, no better than no change), and oxynitrides, the interface's own dipole and the other properties are unchecked.", "properties": {"barrier for holes": {"bar": "missed, with an error in a change of 0.63 eV, where 0.5 was allowed and predicting no change gives 1.03", "least_change_taken_as_resolved": "0.65 eV"}}, "failed": {"barrier for electrons": "an error in a change of 1.63 eV, against a bar of 0.50 and 1.60 for predicting no change"}}, "known_limit": "Against 12 measured cases on GaN and SiC, ten of this method's conduction edges were within about 0.8 eV, as often high as low. MgO's was about 3 eV too low, and that of an oxide of Al and Ti 1.5 eV too high. So a change in the barrier for electrons between insulators was no better than predicting none.", "caveats": ["By our own rule, a cell is partly crystallised if its cations' strongest Bragg peak is over half a perfect crystal's. Glassy ones have 0.15 to 0.4 of it, and some lie between.", "The hybrid's gaps of these glasses can miss those of real films by about 2 eV either way. Silica's is 9.9 eV against a measured 8.9 (Afanas'ev and Stesmans, 2000), and MgO's barriers on GaN are 2.3 eV for holes and 0.1 for electrons, against a measured 1.2 and 2.8 (Supardan and colleagues, 2019)."], "quench_ps": 13.8, "partly_crystallised": false, "density_g_cm3": 4.021, "optical_permittivity_zz": 3.907, "gap_ev": {"r2scan": 3.322, "hse06": 4.14, "dielectric_dependent_pbe0": 4.929, "dielectric_dependent_pbe0_with_vibrations": 4.83}, "cations": {"Sr": {"anions_around": 5.963, "median_bond_angstrom": 2.576}, "Ti": {"anions_around": 4.222, "median_bond_angstrom": 1.856}}, "largest_force_left_ev_angstrom": 0.044, "structure_from_learned_potential": {"lattice_angstrom": [[11.93, 0.0, 0.0], [0.0, 11.93, 0.0], [0.0, 0.0, 11.93]], "sites_fractional": [["Sr", 0.3865, 0.3119, 0.1494], ["O", 0.3799, 0.2564, 0.6862], ["Sr", 0.8416, 0.6863, 0.144], ["Ti", 0.6047, 0.6466, 0.2926], ["Ti", 0.1849, 0.3575, 0.8789], ["O", 0.42, 0.7801, 0.5403], ["O", 0.651, 0.2469, 0.8807], ["Sr", 0.497, 0.6698, 0.709], ["O", 0.6889, 0.627, 0.6952], ["O", 0.6703, 0.2341, 0.6551], ["N", 0.7448, 0.0233, 0.7846], ["Sr", 0.1055, 0.1939, 0.0858], ["O", 0.8075, 0.4699, 0.8845], ["N", 0.4842, 0.0207, 0.7627], ["O", 0.4192, 0.2633, 0.3974], ["Sr", 0.644, 0.4849, 0.0554], ["Ti", 0.0136, 0.1943, 0.4017], ["Sr", 0.6318, 0.9004, 0.1999], ["Sr", 0.8404, 0.6727, 0.8181], ["Sr", 0.787, 0.6347, 0.5333], ["O", 0.4961, 0.8606, 0.0085], ["Ti", 0.9861, 0.1859, 0.7844], ["O", 0.6091, 0.7787, 0.3767], ["O", 0.9819, 0.221, 0.2538], ["Ti", 0.0365, 0.7344, 0.6467], ["O", 0.1842, 0.7758, 0.0495], ["N", 0.26, 0.4208, 0.5328], ["O", 0.1713, 0.1999, 0.4459], ["Ti", 0.7887, 0.285, 0.545], ["Sr", 0.8198, 0.3775, 0.2985], ["N", 0.9341, 0.3043, 0.4726], ["Ti", 0.5389, 0.8737, 0.4772], ["Sr", 0.5106, 0.1363, 0.5682], ["Sr", 0.8656, 0.9959, 0.6069], ["Ti", 0.3988, 0.5033, 0.9326], ["Ti", 0.3711, 0.033, 0.1019], ["O", 0.5684, 0.822, 0.8175], ["Sr", 0.3083, 0.6217, 0.4402], ["Sr", 0.9236, 0.0193, 0.2178], ["O", 0.8752, 0.1904, 0.8955], ["Sr", 0.8297, 0.9753, 0.9667], ["O", 0.7402, 0.0665, 0.1402], ["N", 0.6389, 0.924, 0.5809], ["Sr", 0.1347, 0.9272, 0.9053], ["O", 0.7488, 0.4287, 0.5565], ["O", 0.7254, 0.5629, 0.3364], ["N", 0.1707, 0.7536, 0.5653], ["O", 0.7004, 0.2417, 0.428], ["Ti", 0.928, 0.4721, 0.9807], ["Sr", 0.1554, 0.6399, 0.8987], ["Ti", 0.5938, 0.7465, 0.9711], ["O", 0.2397, 0.3855, 0.2841], ["N", 0.0771, 0.4113, 0.9789], ["Ti", 0.2745, 0.3181, 0.4144], ["Ti", 0.4207, 0.9104, 0.8574], ["Sr", 0.2147, 0.1359, 0.6526], ["O", 0.2472, 0.6876, 0.2627], ["O", 0.2916, 0.982, 0.5591], ["O", 0.0438, 0.0518, 0.7483], ["Sr", 0.7476, 0.2418, 0.0529], ["Sr", 0.5658, 0.4149, 0.4339], ["O", 0.9615, 0.0528, 0.4308], ["N", 0.5131, 0.6142, 0.9226], ["O", 0.7468, 0.7786, 0.9703], ["O", 0.9753, 0.5936, 0.648], ["O", 0.3911, 0.921, 0.2006], ["O", 0.9154, 0.8028, 0.5774], ["O", 0.4866, 0.131, 0.0957], ["Sr", 0.0538, 0.4174, 0.6038], ["O", 0.0371, 0.7746, 0.7939], ["Sr", 0.4503, 0.1952, 0.8855], ["Sr", 0.3868, 0.7193, 0.1226], ["O", 0.8767, 0.2072, 0.6748], ["Sr", 0.977, 0.8276, 0.3889], ["N", 0.2933, 0.4691, 0.8072], ["Sr", 0.2801, 0.0089, 0.3533], ["O", 0.8568, 0.4495, 0.1146], ["O", 0.6328, 0.3388, 0.2012], ["O", 0.5049, 0.0002, 0.4005], ["Sr", 0.5938, 0.1568, 0.2761], ["O", 0.3267, 0.0067, 0.9506], ["O", 0.0121, 0.0244, 0.0324], ["Ti", 0.2908, 0.842, 0.618], ["O", 0.4793, 0.5711, 0.3306], ["O", 0.9633, 0.6184, 0.9814], ["O", 0.8272, 0.8486, 0.2544], ["N", 0.6087, 0.6859, 0.1403], ["Ti", 0.35, 0.4051, 0.6644], ["O", 0.4801, 0.3857, 0.979], ["N", 0.1028, 0.2857, 0.7615], ["Sr", 0.1398, 0.5159, 0.1691], ["O", 0.0248, 0.6861, 0.2312], ["O", 0.2644, 0.2619, 0.9646], ["Sr", 0.656, 0.4341, 0.7461], ["O", 0.4803, 0.4744, 0.6267], ["O", 0.304, 0.5404, 0.0457], ["N", 0.3153, 0.8287, 0.7756], ["Ti", 0.7451, 0.1771, 0.7844], ["O", 0.1189, 0.9073, 0.2715], ["Ti", 0.6175, 0.9449, 0.7348], ["Ti", 0.1424, 0.7771, 0.1973], ["O", 0.2739, 0.1233, 0.1775]]}, "structure_after_r2scan": {"lattice_angstrom": [[11.742, -0.148, -0.104], [-0.148, 12.107, 0.045], [-0.104, 0.045, 11.958]], "sites_fractional": [["Sr", 0.3927, 0.3099, 0.1521], ["O", 0.3781, 0.2578, 0.6833], ["Sr", 0.8439, 0.6861, 0.1419], ["Ti", 0.6063, 0.6482, 0.2931], ["Ti", 0.1854, 0.3582, 0.8789], ["O", 0.4215, 0.7848, 0.543], ["O", 0.6485, 0.2444, 0.8806], ["Sr", 0.501, 0.669, 0.707], ["O", 0.6917, 0.6229, 0.6937], ["O", 0.6672, 0.2334, 0.6565], ["N", 0.7469, 0.0245, 0.7853], ["Sr", 0.1037, 0.2021, 0.0889], ["O", 0.8055, 0.4708, 0.8868], ["N", 0.4863, 0.0189, 0.7637], ["O", 0.4135, 0.2647, 0.3942], ["Sr", 0.6449, 0.4846, 0.0602], ["Ti", 0.0082, 0.1921, 0.3999], ["Sr", 0.6314, 0.8993, 0.1957], ["Sr", 0.8428, 0.6712, 0.8206], ["Sr", 0.7912, 0.6284, 0.5343], ["O", 0.4992, 0.8534, 0.0072], ["Ti", 0.9851, 0.1835, 0.7892], ["O", 0.6081, 0.7816, 0.3733], ["O", 0.9728, 0.2204, 0.2532], ["Ti", 0.0375, 0.7364, 0.6468], ["O", 0.1803, 0.7755, 0.054], ["N", 0.2545, 0.4184, 0.5281], ["O", 0.1696, 0.1954, 0.439], ["Ti", 0.785, 0.2831, 0.5476], ["Sr", 0.82, 0.3789, 0.301], ["N", 0.9331, 0.2989, 0.4746], ["Ti", 0.5414, 0.8752, 0.4753], ["Sr", 0.5048, 0.1333, 0.5698], ["Sr", 0.8685, 0.9938, 0.6093], ["Ti", 0.4011, 0.5045, 0.9309], ["Ti", 0.3691, 0.0368, 0.1018], ["O", 0.5723, 0.8219, 0.8178], ["Sr", 0.3101, 0.6242, 0.4446], ["Sr", 0.9286, 0.0188, 0.2149], ["O", 0.8735, 0.192, 0.8994], ["Sr", 0.8263, 0.9759, 0.9699], ["O", 0.7402, 0.0665, 0.1403], ["N", 0.6433, 0.9253, 0.58], ["Sr", 0.1333, 0.9295, 0.9067], ["O", 0.7517, 0.426, 0.5573], ["O", 0.7275, 0.5649, 0.3363], ["N", 0.1734, 0.7574, 0.5661], ["O", 0.6927, 0.243, 0.4311], ["Ti", 0.929, 0.472, 0.9825], ["Sr", 0.1616, 0.6461, 0.8958], ["Ti", 0.5973, 0.7422, 0.9708], ["O", 0.2344, 0.3802, 0.2747], ["N", 0.0774, 0.4096, 0.9782], ["Ti", 0.2689, 0.3176, 0.4081], ["Ti", 0.4237, 0.9087, 0.8605], ["Sr", 0.206, 0.1388, 0.644], ["O", 0.2512, 0.6908, 0.2668], ["O", 0.2933, 0.9864, 0.5631], ["O", 0.0414, 0.0526, 0.7486], ["Sr", 0.7448, 0.241, 0.055], ["Sr", 0.5637, 0.4133, 0.4308], ["O", 0.9561, 0.051, 0.4288], ["N", 0.5212, 0.6103, 0.9161], ["O", 0.7522, 0.7754, 0.9697], ["O", 0.9779, 0.5955, 0.6476], ["O", 0.3952, 0.9263, 0.1984], ["O", 0.9154, 0.8022, 0.5766], ["O", 0.4875, 0.1348, 0.0945], ["Sr", 0.0485, 0.4172, 0.6083], ["O", 0.0372, 0.7762, 0.7935], ["Sr", 0.4459, 0.1942, 0.884], ["Sr", 0.3866, 0.7232, 0.1243], ["O", 0.876, 0.208, 0.6785], ["Sr", 0.9709, 0.8288, 0.387], ["N", 0.2945, 0.4687, 0.8033], ["Sr", 0.2813, 0.0102, 0.3537], ["O", 0.858, 0.4486, 0.1163], ["O", 0.629, 0.3374, 0.2051], ["O", 0.5032, 0.0014, 0.403], ["Sr", 0.5949, 0.1522, 0.2782], ["O", 0.33, 0.0046, 0.95], ["O", 0.0143, 0.0292, 0.0293], ["Ti", 0.2949, 0.8465, 0.6205], ["O", 0.4796, 0.5715, 0.3332], ["O", 0.9699, 0.6158, 0.9839], ["O", 0.8288, 0.8495, 0.2429], ["N", 0.6091, 0.684, 0.1395], ["Ti", 0.3486, 0.4039, 0.6605], ["O", 0.4787, 0.3877, 0.9815], ["N", 0.103, 0.2839, 0.7629], ["Sr", 0.1427, 0.5197, 0.1652], ["O", 0.0248, 0.6841, 0.2394], ["O", 0.2629, 0.2627, 0.9654], ["Sr", 0.655, 0.4319, 0.7456], ["O", 0.4795, 0.4756, 0.6231], ["O", 0.3063, 0.5492, 0.0397], ["N", 0.3166, 0.825, 0.7796], ["Ti", 0.7434, 0.1767, 0.7866], ["O", 0.1187, 0.9051, 0.2732], ["Ti", 0.6184, 0.944, 0.734], ["Ti", 0.1426, 0.7762, 0.2023], ["O", 0.2719, 0.1224, 0.1772]]}, "run_times": ["r²SCAN and HSE06 on the channel's crystal in our DFT code (8 atoms): 8 s on 16 vCPUs (Intel Xeon).", "melt, quench and vibrations of the glass with PET-MAD, 6 runs (102 atoms): 1,226 to 2,129 s each on 4 vCPUs (AMD EPYC, Intel Xeon).", "r²SCAN relaxation of the glass in our DFT code, 6 runs (102 atoms): 245 to 1,221 s each on 16 vCPUs (Intel Xeon).", "levels of the glass in our DFT code, once with HSE06 and twice with dielectric-dependent PBE0, 6 runs (102 atoms): 461 to 1,799 s each on 16 vCPUs (Intel Xeon).", "melt and quench of the insulator on the channel with PET-MAD, 10 runs (281 atoms): 796 to 1,442 s each on 16 vCPUs (AMD EPYC, Intel Xeon).", "r²SCAN relaxation of the stack in our DFT code, 10 runs (377 atoms): 291 to 972 s each on 16 vCPUs (Intel Xeon)."]}